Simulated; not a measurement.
{"property": "core-level binding energies and their shifts (XPS)", "surface": "amorphous Ta₂O₅ with 4.7 OH per nm²", "species": "SiMe3(NMe2) ((dimethylamino)trimethylsilane), after a reaction on the surface. It has become C5H16NSi (with H from the slab, with no bond to the surface). Within the slab 1 O–H bond opened.", "structure_from": "r²SCAN+rVV10 in our DFT code relaxed it, after a search with a learned potential. That search was for the whole adsorbate and met this product on the way, so other products may lie lower, and the barrier to it wasn't calculated. In that functional it lies at -1.45 eV from the clean slab and the free adsorbate.", "series": ["Core levels of the products of the adsorption of SiMe3(NMe2) on hydroxylated amorphous oxides, changing the oxide"], "slab": "The slab was cut from a glass that the learned potential PET-MAD-S 1.6 quenched from the melt, and that r²SCAN+rVV10 relaxed to zero stress. Its lower part is held, and carries three split water molecules. That potential placed the water, and annealed the slab, and r²SCAN+rVV10 then chose among several forms. Here its cell has 66 O, 24 Ta, 27 H, Si, 5 C and N in all, on 1.27 nm², which makes 0.79 of the added species per nm². This is one patch of 1.3 nm² of one glass, whose sites differ from each other and from other patches'. The clean face is metastable, as a rearranged form of a slab of 102 atoms lies about 1.0 eV lower in r²SCAN+rVV10.", "definition": "A binding energy is the energy that takes one electron out of that atom's core shell, with the other electrons relaxed and the nuclei held, as in the main line of an X-ray photoelectron spectrum (XPS). It counts from the clean face's vacuum level, with the substrate's own lines held where they are on the clean face, as spectra are aligned in practice. A measured spectrum counts from the sample's Fermi level, and so lies several eV lower, so it's the distances between the lines here, the substrate's included, that compare with one. A shift is this line less the other, so that a positive one is a higher binding energy. Its initial-state part is the change in the depth of the shell's Kohn–Sham level without a hole, and its final-state part is the rest, which is negative where the hole is better screened. Satellites, multiplets and vibrations are left out.", "method": "Plane-wave PAW DFT in VASP 6.6.1, in r²SCAN, HSE06 and PBEsol, all on that one structure, with a cutoff of 450 eV, real-space projectors, Gaussian smearing of 0.05 eV, the Γ point, and the Coulomb kernel cut off across the vacuum. The PAW files are O, Ta_pv, H, Si_GW, C and N_GW. Each energy is the difference of two self-consistent total energies, with and without the hole (ΔSCF). The hole is spherical and has no spin, and the rest of the core is frozen. The runs have no spin. The electron leaves the slab. Our own classical correction turns the thin slab, with a hole in every cell, into a thick solid with one hole. It treats the hole as a charge in a layered dielectric (after Komsa and Pasquarello, Phys. Rev. Lett. 110, 095505, 2013), whose permittivity is the slab's own answer to a field in r²SCAN. With a hole the bands' fillings are held, with few or no empty bands, so VASP's warnings of too few bands and of their order are expected. The energy is minimised until a step gains under 3 meV, or for at most 16 steps (twice, if those still gain over 30), in PBEsol from the ground state's orbitals, and then in each other functional from the last one's. That aims at the state which grows out of the ground state, though where the hole pulls an empty level down, electrons can drift into it. Charges are Bader's, from critic2, and count the hole's own. They're only a rough guide to a shift, since a hole makes its atom's basin swell, and the border between two atoms of one element moves easily. So a species' gain of Bader electrons overstates what the hole draws from the slab, most of all where its atom is bonded to the surface. A bond here is a distance within about 0.4 Å of the sum of two covalent radii. For H that is 0.3 Å, so a line's fragment may be named without an H that bridges to the surface.", "scale": "The calculation gives only differences, so each functional is made to match one measured line of each element, which no shift depends on: Si 2p3/2 at 107.1 eV in SiH4 gas (our estimate from the 107.3 eV that Ozaki et al., 2016 give for Si 2p, which we take for the doublet's centre); N 1s at 405.52 eV in NH3 gas (as given by Jana and Herbert, 2023); C 1s at 290.84 eV in CH4 gas (as given by Wang and Chong, 2025); O 1s at 539.9 eV in H2O gas (as given by Ozaki et al., 2016); Ta 4f7/2 at 21.6 eV from the Fermi level in tantalum (as given by the X-Ray Data Booklet), with HSE06 made to match r²SCAN on TaCl5 gas instead. ", "known_errors": "Our lab check was on OH, water and small molecules on oxides, half of them on TiO₂. r²SCAN missed 14 measured shifts between two lines of one element in one sample by 0.30 eV on average, or 11% of their mean size (HSE06 by 0.31 eV and PBEsol by 0.29 eV), and by 1.1 at most, and had the right sign in 14 of the 14 of 0.2 eV or more. It missed 4 distances between lines of unlike elements by 0.34 eV on average, or 0.16% (HSE06 by 0.26 eV and PBEsol by 0.53 eV), and by 0.5 at most. That met our own marks. It had no case like this one, with such a species on this sort of substrate, so these values' errors may be larger. The scale of Ta is set in a metallic crystal, and carries over to other materials less well. On such scales r²SCAN's binding energies of gases were off from measurements by -0.1 to +0.1 eV for Sn, -1.2 to -0.3 eV for Ti, -1.1 to -0.3 eV for Cr, +0.3 to +0.4 eV for Fe and +0.2 to +0.9 eV for Co (at most 0.3%), and no other element was tested. A distance between such a line and another element's has that error too, and shifts between like compounds should be surer. On the molecules by which we chose the PAW files, r²SCAN's shifts differed on average from those of all-electron PySCF, whose whole core relaxes, by 0.18 eV for Si (7%; 6 molecules; 0.11 eV in the final-state part alone), 0.04 eV for N (1%; 8 molecules; 0.02 eV in the final-state part alone), 0.05 eV for C (1%; 10 molecules; 0.03 eV in the final-state part alone), 0.03 eV for O (2%; 8 molecules; 0.05 eV in the final-state part alone) and 0.19 eV for Ta (6%; 3 molecules; 0.07 eV in the final-state part alone). In tests on a few insulators and semiconductors, a line moved by 0.03 eV on average and 0.16 at most with the holes twice as far apart, at the same coverage (21 holes, in PBEsol); by 0.03 eV on average and 0.10 at most with a thicker slab (9 holes, in PBEsol); by 0.01 eV on average and 0.08 at most with a finer k-mesh (15 holes, in PBEsol); by 0.03 eV on average and 0.13 at most with a cutoff of 600 eV and exact projectors (9 holes, in r²SCAN). Between our thin slabs of one compound, the distance of the substrate's own lines from each other varies by up to about 0.4 eV (0.7 in SrTiO₃). No shift of a surface species from a free molecule was checked against measurements, and such a one also has the error of the face's vacuum level. The lines are for this coverage, and include the field of the species in the other cells. In three PBEsol tests outside metals, a quarter of the coverage moved a line by 0.14 to 0.37 eV, or 14 to 27% of the species' change to the vacuum level. A line also depends on its structure: bonds 0.02 Å shorter moved one molecule's Hf 4f by 0.22 eV.", "substrate": {"about": "Its own lines are of a hole on one atom near the clean slab's middle, which is only 6 Å under its outermost atoms, moved by their initial-state shifts to the mean of that element's atoms there.", "binding_energy_eV": {"Ta 4f7/2": {"r²SCAN": 31.09, "HSE06": 31.19, "PBEsol": 30.48}, "O 1s": {"r²SCAN": 535.23, "HSE06": 535.32, "PBEsol": 535.34}}, "standard_deviation_of_those_atoms'_levels_in_r²SCAN_eV": {"Ta": 0.24, "O": 0.39}, "electronic_permittivity_in_the_slab's_middle_in_r²SCAN": 4.7, "change_of_the_vacuum_level_from_the_clean_face's_in_r²SCAN_eV": -0.81}, "lines": [{"line": "Si 2p3/2", "atom": "Si1", "which_is": "Si in C5H16NSi (which has no bond to the surface), bonded to 3 C and N", "atoms_like_it_with_itself": 1, "bond_lengths_ang": {"C": [1.84, 1.85, 1.86], "N": [1.85]}, "height_over_the_clean_face's_outermost_heavy_atom_ang": 0.5, "binding_energy_eV": {"r²SCAN": 106.48, "HSE06": 106.54, "PBEsol": 106.41}, "shifts": [{"from": "free SiMe3(NMe2)'s Si bonded to N and 3 C", "eV": {"r²SCAN": 0.62, "HSE06": 0.66, "PBEsol": 0.55}, "initial-state_part_in_r²SCAN_eV": 1.51, "final-state_part_in_r²SCAN_eV": -0.89}], "in_r²SCAN": {"bader_charge_without_and_with_the_hole_e": [2.83, 1.99], "species'_gain_of_bader_electrons_with_the_hole": 0.07, "correction_for_the_hole's_images_already_included_eV": 2.86}}, {"line": "N 1s", "atom": "N2", "which_is": "N in C5H16NSi (which has no bond to the surface), bonded to H, 2 C and Si", "atoms_like_it_with_itself": 1, "bond_lengths_ang": {"H": [1.08], "C": [1.48, 1.49], "Si": [1.85]}, "hydrogen_bonds": ["donated to O, 1.53 Å from the H"], "height_over_the_clean_face's_outermost_heavy_atom_ang": 0.5, "binding_energy_eV": {"r²SCAN": 405.82, "HSE06": 405.94, "PBEsol": 405.85}, "shifts": [{"from": "free SiMe3(NMe2)'s N bonded to 2 C and Si", "eV": {"r²SCAN": 2.09, "HSE06": 2.17, "PBEsol": 1.97}, "initial-state_part_in_r²SCAN_eV": 3.1, "final-state_part_in_r²SCAN_eV": -1.01}], "in_r²SCAN": {"bader_charge_without_and_with_the_hole_e": [-1.46, -1.33], "species'_gain_of_bader_electrons_with_the_hole": 0.11, "correction_for_the_hole's_images_already_included_eV": 2.83}}, {"line": "C 1s", "atom": "C3", "which_is": "C in C5H16NSi (which has no bond to the surface), bonded to 3 H and Si", "atoms_like_it_with_itself": 3, "bond_lengths_ang": {"H": [1.09, 1.09, 1.09], "Si": [1.85]}, "height_over_the_clean_face's_outermost_heavy_atom_ang": 1.3, "binding_energy_eV": {"r²SCAN": 289.78, "HSE06": 289.83, "PBEsol": 289.77}, "shifts": [{"from": "free SiMe3(NMe2)'s C bonded to 3 H and Si", "eV": {"r²SCAN": 0.1, "HSE06": 0.13, "PBEsol": 0.03}, "initial-state_part_in_r²SCAN_eV": 1.02, "final-state_part_in_r²SCAN_eV": -0.92}], "in_r²SCAN": {"bader_charge_without_and_with_the_hole_e": [-0.81, -1.43], "species'_gain_of_bader_electrons_with_the_hole": 0.06, "range_of_the_like_atoms'_initial-state_shifts_from_this_one_eV": [-0.31, 0.17], "correction_for_the_hole's_images_already_included_eV": 2.92}}, {"line": "C 1s", "atom": "C4", "which_is": "C in C5H16NSi (which has no bond to the surface), bonded to 3 H and N", "atoms_like_it_with_itself": 1, "bond_lengths_ang": {"H": [1.09, 1.09, 1.09], "N": [1.49]}, "height_over_the_clean_face's_outermost_heavy_atom_ang": -0.5, "binding_energy_eV": {"r²SCAN": 291.04, "HSE06": 291.09, "PBEsol": 290.95}, "shifts": [{"from": "free SiMe3(NMe2)'s C bonded to 3 H and N", "eV": {"r²SCAN": -0.12, "HSE06": -0.08, "PBEsol": -0.2}, "initial-state_part_in_r²SCAN_eV": 1.01, "final-state_part_in_r²SCAN_eV": -1.13}], "in_r²SCAN": {"bader_charge_without_and_with_the_hole_e": [0.24, -0.81], "species'_gain_of_bader_electrons_with_the_hole": 0.08, "correction_for_the_hole's_images_already_included_eV": 2.73}}, {"line": "C 1s", "atom": "C5", "which_is": "C in C5H16NSi (which has no bond to the surface), bonded to 3 H and N", "atoms_like_it_with_itself": 1, "bond_lengths_ang": {"H": [1.09, 1.09, 1.09], "N": [1.48]}, "height_over_the_clean_face's_outermost_heavy_atom_ang": 1.8, "binding_energy_eV": {"r²SCAN": 291.96, "HSE06": 292.01, "PBEsol": 291.86}, "shifts": [{"from": "free SiMe3(NMe2)'s C bonded to 3 H and N", "eV": {"r²SCAN": 0.8, "HSE06": 0.84, "PBEsol": 0.72}, "initial-state_part_in_r²SCAN_eV": 1.64, "final-state_part_in_r²SCAN_eV": -0.84}], "in_r²SCAN": {"bader_charge_without_and_with_the_hole_e": [0.36, -0.81], "species'_gain_of_bader_electrons_with_the_hole": 0.07, "correction_for_the_hole's_images_already_included_eV": 3.0}}, {"line": "O 1s", "atom": "O6", "which_is": "surface O bonded to Ta", "atoms_like_it_with_itself": 1, "bond_lengths_ang": {"Ta": [1.77]}, "hydrogen_bonds": ["accepted from N, 1.53 Å from the H"], "height_over_the_clean_face's_outermost_heavy_atom_ang": -0.4, "binding_energy_eV": {"r²SCAN": 534.87, "HSE06": 534.87, "PBEsol": 534.95}, "shifts": [{"from": "the substrate's own line", "eV": {"r²SCAN": -0.37, "HSE06": -0.45, "PBEsol": -0.39}, "initial-state_part_in_r²SCAN_eV": -0.46, "final-state_part_in_r²SCAN_eV": 0.09}], "in_r²SCAN": {"bader_charge_without_and_with_the_hole_e": [-1.08, -0.65], "correction_for_the_hole's_images_already_included_eV": 2.55}}], "agreement_of_the_functionals": {"shifts_whose_sign_they_agree_on": 4, "shifts_whose_sign_they_disagree_on": 0, "other_shifts_within_0.1_eV_of_zero_in_one_or_more": 2, "their_mean_span": "0.12 eV, or 18% of the shifts' mean size"}, "clean_face's_top_atoms'_binding_energies_in_r²SCAN_eV": ["O bonded to H and Ta, 1.2 Å deep: 535.55", "O bonded to H and Ta, 0.3 Å deep: 537.35", "O bonded to H and 2 Ta, 1.8 Å deep: 536.95", "O bonded to 2 Ta, 3.0 Å deep: 535.31", "O bonded to 3 Ta, 2.8 Å deep: 535.59"], "structure": {"about": "In Å, with z along the outward normal. The atoms with lines are numbered, and the rest of the species and the slab's nearest atoms follow.", "cell_ang": [[11.128, 0.0, 0.0], [-0.443, 11.412, 0.0], [0.0, 0.0, 25.0]], "atoms": ["Si1 0.00 0.00 0.00", "N2 -0.21 1.84 0.00", "C3 -1.56 -0.65 0.76", "C4 0.69 2.54 -0.96", "C5 -0.12 2.45 1.35", "O6 -2.52 2.61 -0.90", "H -1.20 2.07 -0.35", "H -2.44 -0.39 0.18", "H -1.51 -1.75 0.80", "H -1.71 -0.31 1.79", "C 0.25 -0.51 -1.76", "H 0.34 -1.59 -1.82", "H 1.16 -0.08 -2.17", "H -0.57 -0.21 -2.41", "C 1.51 -0.34 1.04", "H 2.38 0.20 0.67", "H 1.74 -1.41 0.97", "H 1.36 -0.10 2.09", "H -0.77 1.92 2.04", "H -0.44 3.49 1.28", "H 0.91 2.41 1.70", "H 0.50 2.18 -1.97", "H 1.73 2.36 -0.70", "H 0.50 3.61 -0.92", "Ta -3.12 2.31 -2.55", "O -1.70 1.69 -3.68", "O -4.77 -1.30 -0.51", "O 2.54 3.69 -2.77", "O -9.52 -0.63 -4.71", "H -2.37 -2.69 -1.55", "O 0.78 2.42 -4.63", "H 3.37 3.19 -2.79", "O -3.81 0.52 -2.33", "O -12.11 -1.80 -4.76", "O -2.70 -2.18 -2.29", "O -2.80 4.20 -3.34", "O 0.17 5.08 -3.51", "H 3.01 5.35 -1.77", "O -4.92 2.94 -3.02", "H -5.20 -2.07 -0.12", "Ta -7.67 -1.13 -4.40", "Ta -4.62 -1.15 -2.44", "Ta 1.73 4.34 -4.47", "O -7.85 -2.82 -3.44"]}, "run_times": ["the ground state of a slab in VASP, in PBEsol and then r²SCAN and then HSE06, with its answer to a field (124 atoms): 1,631 s on 16 vCPUs (Intel Xeon).", "a core hole of a slab in VASP, in PBEsol and then r²SCAN and then HSE06, 6 runs (124 atoms): 1,022 to 1,638 s each on 16 vCPUs (AMD EPYC, Intel Xeon)."]}